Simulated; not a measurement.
{"formula": "ScVCo2Sb2", "space_group": "Pmn2_1", "property": "lattice thermal conductivity", "of": {"temperature_K": 300}, "method": {"name": "the phonons' Boltzmann equation with three-phonon, four-phonon and isotope scattering, and wave-like tunnelling between branches, on forces from r²SCAN", "program": "The DFT code, phono3py 4.13 and FourPhonon 1.3, with our own scripts for the force constants", "known_error": "In our test of r²SCAN near 300 K on 44 crystals that are bonded in three dimensions, it lay typically 13% above single crystals' measured values and 50% above polycrystals', and one in ten was off by a factor of 2."}, "notes": ["The conductivity is a mean over directions, for the perfect lattice as it is at 0 K, whether or not that survives to this temperature.", "The force constants were fitted to the forces in 118 randomly displaced supercells, with Born charges found by perturbation theory with r²SCAN.", "The strongest bonds set the cubic forces' share, which says little of a loosely held atom.", "The carriers' medians are weighted by the heat that each mode carries, and that of the free path needn't be the product of the other two. These medians follow whichever modes still carry the heat, so more scattering can raise them.", "Branches are counted from the lowest at each wavevector.", "The phonons' mesh has 693 wavevectors, and a listed mode's share of the heat is that of all its equivalent wavevectors together. The modes nearest Γ also stand for the longer waves that the mesh misses, so their shares, and those of the lowest frequencies, depend on the mesh.", "Tunnelling between branches is in the conductivity, and is left out of the shares of the heat and of the medians.", "The grains' walls are taken to scatter every phonon. The values by axis within one grain include tunnelling.", "The crystal is taken as perfectly ordered, and any mixing of its elements on one kind of site, as in a solid solution, would usually lower the conductivity, and greatly if their masses differ widely.", "An element's sites are numbered in the order in which the structure lists them.", "Wavevectors q are in the reciprocal axes of the conventional cell.", "The values leave out spin–orbit coupling."], "caution": "The crystal's structure or ground state is in some doubt; see the notes after the results.", "values": {"conductivity_W_per_m_K": 11, "conductivity_by_axis_W_per_m_K": {"a": 12, "b": 9.2, "c": 12}, "isotopically_pure_conductivity_W_per_m_K": 11, "conductivity_in_100_nm_grains_W_per_m_K": 6.4, "conductivity_by_axis_within_one_100_nm_grain_W_per_m_K": {"a": 6.8, "b": 5.3, "c": 7.2}, "frequency_below_which_heat_is_carried_in_100_nm_grains_cm-1": {"50%": 86, "90%": 176}, "percent_of_heat_by_the_lowest_three_branches_in_100_nm_grains": 60, "lattice_thermal_diffusivity_mm2_per_s": 4.9, "isochoric_heat_capacity_MJ_per_m3_K": 2.22, "heat_carriers": {"median_free_path_nm": 66, "median_speed_km_per_s": 3.0, "median_lifetime_ps": 19, "percent_of_heat_capacity_that_carries_half_the_heat": 1.3}, "frequency_below_which_heat_is_carried_cm-1": {"50%": 68, "90%": 141}, "percent_of_heat_by_frequency_cm-1": {"0 to 25": 6, "25 to 50": 24, "50 to 75": 24, "75 to 100": 22, "100 to 125": 10, "125 to 150": 6, "150 to 175": 2, "175 to 200": 0, "200 to 225": 2, "over 225": 4}, "percent_of_heat_by_branch": {"1": 24, "2": 24, "3": 26, "4": 5, "5": 3, "6": 2, "7 to 36": 16}, "modes_that_carry_the_most_heat": [{"branch": 3, "at": "q = (1/11, 0, 1/9)", "equivalent_wavevectors": 4, "frequency_cm-1": 53, "speed_km_per_s": 5.3, "lifetime_ps": 51, "percent_of_heat": 2.6}, {"branch": 3, "at": "q = (1/11, 1/7, 1/9)", "equivalent_wavevectors": 8, "frequency_cm-1": 62, "speed_km_per_s": 5.3, "lifetime_ps": 30, "percent_of_heat": 2.6}, {"branch": 3, "at": "q = (1/11, 0, 0)", "equivalent_wavevectors": 2, "frequency_cm-1": 41, "speed_km_per_s": 5.5, "lifetime_ps": 64, "percent_of_heat": 2.3}, {"branch": 3, "at": "q = (0, 1/7, 1/9)", "equivalent_wavevectors": 4, "frequency_cm-1": 48, "speed_km_per_s": 5.4, "lifetime_ps": 43, "percent_of_heat": 2.1}, {"branch": 3, "at": "q = (1/11, 1/7, 0)", "equivalent_wavevectors": 4, "frequency_cm-1": 54, "speed_km_per_s": 5.7, "lifetime_ps": 31, "percent_of_heat": 1.8}, {"branch": 3, "at": "q = (0, 1/7, 0)", "equivalent_wavevectors": 2, "frequency_cm-1": 32, "speed_km_per_s": 5.5, "lifetime_ps": 66, "percent_of_heat": 1.7}, {"branch": 3, "at": "q = (0, 0, 1/9)", "equivalent_wavevectors": 2, "frequency_cm-1": 37, "speed_km_per_s": 5.8, "lifetime_ps": 50, "percent_of_heat": 1.6}, {"branch": 1, "at": "q = (0, 0, 1/9)", "equivalent_wavevectors": 2, "frequency_cm-1": 19, "speed_km_per_s": 2.9, "lifetime_ps": 190, "percent_of_heat": 1.6}], "heat_capacity_weighted_anharmonic_linewidth_percent_of_frequency": 0.53, "cubic_forces_at_classical_thermal_displacements_percent_of_harmonic": 13, "four_phonon_percent_of_heat_carrying_phonons_scattering": 3, "tunnelling_percent_of_conductivity": 1}, "structure": {"cell": {"a": 4.186, "b": 8.305, "c": 5.901}, "sites": [["Sc", "2a", 0, 0.1247, 0], ["V", "2a", 0, 0.6245, 0.0271], ["Co", "2a", 0, 0.3886, 0.2783], ["Co", "2a", 0, 0.8507, 0.2396], ["Sb", "2a", 0, 0.1278, 0.4988], ["Sb", "2a", 0, 0.6227, 0.5309]], "relaxed_in": "r²SCAN", "starting_structure": "a calculated one from the Open Quantum Materials Database"}, "ground_state": {"method": "r²SCAN", "program": "dft", "energy_above_hull_meV_per_atom": 0, "magnetic_order": "none"}, "notes_on_the_results": {"notes": ["The conductivity would be 4% higher without four-phonon scattering, and unchanged in the relaxation-time approximation.", "Our own correction for the longest sound waves, which phono3py's mesh samples poorly, gives 11% of the conductivity.", "By the fitted force constants, the lowest optical mode at Γ is 94 cm⁻¹, moving the atoms mostly along c, with 64% of its kinetic energy on Sb (59% on Sb1), 20% on Sc and 14% on Co (10% on Co2); and the lowest mode of the waves that double the cell, at q = (0, 1/2, 0), is 57 cm⁻¹, moving the atoms mostly along c, with 56% of its kinetic energy on Sb (40% on Sb2 and 16% on Sb1), 24% on Co (18% on Co1) and 14% on V. A mode can be low because its atoms are heavy, so these shares needn't show which atom is held most loosely.", "A separate calculation of its harmonic spectrum, by frozen waves, found no imaginary mode at its own wavevectors.", "The remaining notes are on the crystal's structure and ground state.", "Without spin–orbit coupling, a narrow gap in r²SCAN of a compound of Sb, Te, Hg or Tl can be too wide as well as too narrow."]}, "run_times": {"this_property": ["Drawing of randomly displaced supercells: 4 s on 4 vCPUs (AMD EPYC).", "r²SCAN single point, 94 runs: from 12 s (48 atoms, 2×2×2 k-mesh) to 76 s (60 atoms, 3×3×3 k-mesh) on 16 vCPUs, summing to 36 min.", "r²SCAN single point, 28 runs (36 atoms): from 26 s (8 k-points) to 49 s (12 k-points) on 4 vCPUs (AMD EPYC), summing to 17 min.", "r²SCAN DFPT permittivity and Born charges with their ground state (12 atoms, 108 k-points, further k-points of its own for the field's response): 32 s on 16 vCPUs (AMD EPYC).", "phono3py and FourPhonon, phonon Boltzmann transport with three-phonon scattering and randomly sampled four-phonon processes, after a fit of force constants to given forces (12 atoms, 693 three-phonon q-points): 3.1 min on 16 vCPUs (Intel Xeon).", "Together these used 12 vCPU-hours."]}}